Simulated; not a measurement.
{"formula": "Cs2GeI2Cl4", "space_group": "I4/mmm", "property": "spin–orbit splittings at the band edges", "method": {"name": "r²SCAN with spin–orbit coupling", "program": "dft", "known_error": "In our tests on 11 semiconductors with no atom heavier than tellurium, r²SCAN's split-off energies were typically 5% under the measured ones (in Carrier and Wei, arXiv:cond-mat/0403409), while its gaps are usually too narrow, and its spin splittings have had only one test against measurement (Sakano et al., arXiv:1205.3005)."}, "notes": ["The bands, and so the gap, were made self-consistent with spin–orbit coupling, with no atom moved.", "The crystal has an inversion, which with time reversal keeps every level twofold, so no band's spins are split.", "The remaining notes are on the crystal's structure and ground state.", "With spin–orbit coupling a gap in r²SCAN+rVV10 is usually too narrow, so it needn't be nearer the real one than the gap without."], "caution": "The crystal's structure or ground state is in some doubt; see the notes after the results.", "values": {"r²SCAN_gap_without_the_coupling_eV": 0.97, "r²SCAN_gap_with_the_coupling_eV": 0.75, "valence_top_at": "Γ", "conduction_bottom_at": "Γ", "valence_spin_splitting_meV": 0, "valence_spin_splitting_coefficient_α_eV_Å": 0, "conduction_spin_splitting_meV": 0, "conduction_spin_splitting_coefficient_α_eV_Å": 0}, "structure": {"cell": {"a": 7.885, "c": 9.511}, "sites": [["Cs", "4d", 0, 0.5, 0.25], ["Ge", "2a", 0, 0, 0], ["I", "4e", 0, 0, 0.2853], ["Cl", "8h", 0.2094, 0.2094, 0]], "relaxed_in": "r²SCAN+rVV10", "starting_structure": "a calculated one, made by putting other elements into a structure from the Materials Project or the Crystallography Open Database and relaxing it with the learned potential PET-OMat"}, "ground_state": {"method": "r²SCAN+rVV10", "program": "dft", "energy_above_hull_meV_per_atom": 29, "magnetic_order": "none"}, "notes_on_the_results": {"notes": ["Without the coupling, neither edge is a threefold level that lies clear of the other bands, so no split-off energy is given.", "The remaining notes are on the crystal's structure and ground state.", "At its size, the gap in r²SCAN+rVV10 is typically 20 to 40% too narrow, by our tests, and can be under half the real one."]}, "run_times": {"this_property": ["r²SCAN single point, 2 runs (9 atoms): 3 s (32 k-points) and 15 s (5×5×5 k-mesh) on 4 vCPUs.", "r²SCAN single point with band energies, 2 runs (9 atoms, 72 k-points): 14 s (bands at 3 k-points) and 23 s (bands at 56 k-points) on 4 vCPUs (Intel Xeon).", "r²SCAN+SOC single point with band energies (9 atoms, 75 k-points, with a search for the band edges over many further k-points): 18 s on 16 vCPUs (Intel Xeon).", "Together these used 8.5 vCPU-minutes."]}}